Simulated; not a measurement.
{"material": "A free film of cubic (Fm-3m) HfO2 with (100) faces, 8 layers of cations thick, at its crystal's own lattice, bare", "series": ["A free film of HfO2 with faces that come from the fluorite cube's {100}, 8 layers of cations thick, at its crystal's own lattice, bare. What changes is the phase and its face.", "A free film of cubic (Fm-3m) HfO2 with (100) faces, at its crystal's own lattice, bare. What changes is the thickness.", "A free film of a compound in the phase cubic (Fm-3m) with (100) faces, 8 layers of cations thick, at its crystal's own lattice, bare. What changes is the compound."], "method": "Plane-wave PAW DFT in VASP 6.6.1, with static nuclei and a 600 eV cutoff, on a neutral periodic film of Hf16O32 with 14 Å of vacuum and a dipole correction. It was cut from the crystal's r²SCAN+rVV10 structure (indexed on a cell of 5.040, 5.040 and 5.040 Å at 90.0°, 90.0° and 90.0°), with a face of 5.040 × 5.040 Å at 90.0°. Energies are on a 2×2 k-mesh that is shifted off Γ. Levels are on a 2×2 one with Γ, which can miss a band's edge, and so are HSE06's energies, as differences from r²SCAN+rVV10's. One-shot HSE06 is HSE06's energy and levels on r²SCAN+rVV10's orbitals, without self-consistency. There is no vibrational energy, substrate or electrode. The learned potential PET-MAD, with an electrostatic term of ours, relaxed 178 arrangements of a face on 1 cut between the layers of cations, with the inside held, and then 25 whole films. It also relaxed 4 starts made from the forms that like films take at another thickness or strain, in a smaller cell or in a like compound. With steps from PET-MAD, r²SCAN+rVV10 relaxed 6 structures, and this is the lowest that keeps the phase. The others ended -3.80, -4.99, -5.00, -5.01 and -5.01 eV from it. One that only DFT keeps may have little or no barrier against leaving its phase. No larger cell was searched, and no other phase unless this film or a like one fell into it. It was held to the symmetry that it was cut with. The other functionals' values are single points on that structure and on its crystal's. By our own marks, a film keeps its phase if at most a twentieth of its middle layers' bonds break, as few are new, and as vectors they lie within 0.11 Å of the crystal's on average. A bond that moves by over 1.2 Å counts as broken.", "known_errors": ["r²SCAN+rVV10's bare surface energies, as means over Wulff shapes, against 17 measured on oxides, nearly all by calorimetry on powders: 28% off on average (our mark is 25%), and 7 are too large in size; the changes between them are 79% off (mark 50%), and 37 of 49 go the right way. This missed our marks. The measurements disagree too: monoclinic ZrO2 has 3.45 J/m² by its heat of solution (Radha et al., 2009), and 1.93 by that of adsorbing water (Drazin and Castro, 2015).", "r²SCAN+rVV10's shifts of the outer atoms, against 18 from diffraction on TiO2, Al2O3, MgO and ZnO: 64% off on average (our mark is 40%), and 12 are too large in size; 16 of 18 have the right sign. This missed our marks.", "The crystals' ionisation energies in HSE06, one-shot or self-consistent, against 9 from photoemission on oxides and GaN: 7% off on average (our mark is 10%), and 3 are too large in size; the changes between them are 71% off (mark 50%), and 24 of 27 go the right way. This missed our marks.", "A search with twice the effort, from another seed, found a lower form, by over 0.02 J/m², in 0 of 40 bare films that keep their phase. The largest gain was 0.00 J/m², or 0% of their mean surface energy.", "The records give the forms so found, but a film with no such start may have missed as much.", "In PBEsol, Quantum ESPRESSO's energies for each area differ from VASP's by 1.1% on average, in 82 of our bare films.", "On average over the 348 of our bare HfO2 films that had both, one-shot HSE06 differs from self-consistent HSE06 by 0.3% in the energy for each area, +0.05 eV (+0.6%) in the ionisation energy and +0.13 eV (+2.5%) in the gap.", "Another code, our DFT code, with its own PAW files, puts the polar, antipolar and tetragonal crystals' r²SCAN+rVV10 energies over the monoclinic's within 2.1 meV per cation of VASP's, and within 3.5%."], "thickness_at_the_crystal's_density_nm": 2.02, "r²SCAN+rVV10_phase": "Of the 80 bonds that its middle has as cut, it has broken 0, and it has made 0 new. As vectors they lie 0.05 Å from the crystal's. The coordination there is 8.0. So it keeps its phase, but only while its symmetry is held. Without its symmetry, the lowest film that was found lies 5.01 eV a cell (313 meV per cation) lower in r²SCAN+rVV10, at the same lattice. Of the 80 bonds that that one's middle has as cut, it has broken 0, and it has made 0 new. As vectors they lie 0.28 Å from the crystal's. The coordination there is 6.5. So it has left its phase, as it was cut. Of the compound's crystals that we calculated, each turned and strained to fit, the nearest to its middle is tetragonal (P4₂/nmc), with the atoms a root-mean-square 0.03 Å off, and the next is cubic P-43m (the rhombohedral R3m phase before any strain), at 0.18 Å.", "energies": {"about": "The film's energy over that of its crystal, for the area of its two faces, so it's their mean.", "surface_energy_J_per_m2": {"r²SCAN+rVV10": 2.977, "r²SCAN": 2.689, "PBEsol": 2.519, "LDA": 2.758, "one-shot HSE06": 2.521, "HSE06": 2.513, "spread_as_percent_of_the_main_value": 16}, "the_compound's_usual_phase": "monoclinic (P2₁/c)", "the_film's_energy_over_that_phase's_crystal_meV_per_cation": {"r²SCAN+rVV10": 793.1, "r²SCAN": 766.2, "PBEsol": 702.6, "LDA": 712.5, "one-shot HSE06": 737.6, "HSE06": 735.1}, "its_own_crystal's_part_of_that_meV_per_cation": {"r²SCAN+rVV10": 203.1, "r²SCAN": 233.2, "PBEsol": 203.4, "LDA": 166.0, "one-shot HSE06": 238.1, "HSE06": 237.2}}, "r²SCAN+rVV10_stress": {"about": "The film's stress beyond its crystal's, as the mean of its two faces. It's positive where a face would shrink, and x is along the cell's first axis.", "surface_stress_N_per_m": {"xx": -7.11, "yy": -0.92, "xy": 0.0}}, "levels_eV": {"the_top's_vacuum_over_the_bottom's": {"r²SCAN+rVV10": 0.0, "r²SCAN": 0.0, "PBEsol": 0.0, "LDA": 0.0, "HSE06": 0.0}, "about_the_edges": "Against the vacuum beside each face. The film's own edges are its last filled and first empty levels, wherever in the film they lie. The crystal's edges are those of the bulk, placed by the mean potential at the middle layers' cations, so they leave out surface states and confinement.", "the_film's_own_edges": {"r²SCAN+rVV10": {"top": {"ionisation_energy": 6.88, "electron_affinity": 4.34}, "bottom": {"ionisation_energy": 6.88, "electron_affinity": 4.34}, "gap": 2.54}, "one-shot HSE06": {"top": {"ionisation_energy": 7.62, "electron_affinity": 3.92}, "bottom": {"ionisation_energy": 7.62, "electron_affinity": 3.92}, "gap": 3.71}, "HSE06": {"top": {"ionisation_energy": 7.6, "electron_affinity": 4.01}, "bottom": {"ionisation_energy": 7.6, "electron_affinity": 4.01}, "gap": 3.59}}, "the_crystal's_edges": {"r²SCAN+rVV10": {"top": {"ionisation_energy": 8.14, "electron_affinity": 3.87}, "bottom": {"ionisation_energy": 8.14, "electron_affinity": 3.87}, "gap": 4.27}, "one-shot HSE06": {"top": {"ionisation_energy": 8.84, "electron_affinity": 3.41}, "bottom": {"ionisation_energy": 8.84, "electron_affinity": 3.41}, "gap": 5.43}, "HSE06": {"top": {"ionisation_energy": 8.88, "electron_affinity": 3.55}, "bottom": {"ionisation_energy": 8.88, "electron_affinity": 3.55}, "gap": 5.33}}}, "r²SCAN+rVV10_structure": {"about": "Coordinations are Hoppe's effective ones, with their weighted bond lengths. An anion's charge is Bader's, with its hydrogens'. A face's anions are those down to 1.2 Å under its outer layer of cations.", "space_group_within_0.05_A": "Pbcm", "its_cut_leaves_two_like_faces": true, "the_crystal": {"coordination": 8.0, "bond_A": 2.182, "bader_charge_e": 2.7, "anions": ["8 O on 4 cations at 2.18 Å, -1.35 e"]}, "layers_of_cations_from_the_top": {"coordination": [5.3, 7.8, 7.9, 8.0, 8.0, 7.9, 7.8, 5.3], "bond_A": [2.05, 2.177, 2.179, 2.181, 2.181, 2.179, 2.177, 2.05], "bader_charge_e": [2.55, 2.69, 2.69, 2.7, 2.7, 2.69, 2.69, 2.55]}, "spacings_between_them_A": [2.451, 2.539, 2.516, 2.519, 2.516, 2.539, 2.451], "their_changes_from_the_crystal's_percent": [-2.7, 0.8, -0.2, 0.0, -0.2, 0.8, -2.7], "each_face's_anions_and_any_foreign_ones_inside": {"top": ["2 O on 2 cations at 1.95 Å, -1.20 e", "2 O on 4 cations at 2.24 Å, -1.39 e"], "bottom": ["2 O on 2 cations at 1.95 Å, -1.20 e", "2 O on 4 cations at 2.24 Å, -1.39 e"]}, "cell_A": [[5.04, 0.0, 0.0], [0.0, 5.04, 0.0], [0.0, 0.0, 33.8]], "fractional_positions": {"O": "0.7500 0.2500 0.7927; 0.2500 0.2500 0.7927; 0.7500 0.7500 0.7288; 0.2500 0.7500 0.7288; 0.2500 0.2500 0.7189; 0.7500 0.2500 0.7189; 0.2500 0.7500 0.6506; 0.7500 0.7500 0.6506; 0.7500 0.2500 0.6477; 0.2500 0.2500 0.6477; 0.7500 0.7500 0.5752; 0.2500 0.7500 0.5752; 0.2500 0.2500 0.5738; 0.7500 0.2500 0.5738; 0.2500 0.7500 0.5003; 0.7500 0.7500 0.5003; 0.7500 0.2500 0.4997; 0.2500 0.2500 0.4997; 0.7500 0.7500 0.4262; 0.2500 0.7500 0.4262; 0.2500 0.2500 0.4248; 0.7500 0.2500 0.4248; 0.2500 0.7500 0.3523; 0.7500 0.7500 0.3523; 0.7500 0.2500 0.3494; 0.2500 0.2500 0.3494; 0.7500 0.7500 0.2811; 0.2500 0.7500 0.2811; 0.2500 0.2500 0.2712; 0.7500 0.2500 0.2712; 0.2500 0.7500 0.2073; 0.7500 0.7500 0.2073", "Hf": "0.0000 0.4419 0.7593; 0.5000 0.0581 0.7593; 0.0000 0.9834 0.6868; 0.5000 0.5166 0.6868; 0.0000 0.4912 0.6117; 0.5000 0.0088 0.6117; 0.0000 0.9961 0.5373; 0.5000 0.5039 0.5373; 0.0000 0.4961 0.4627; 0.5000 0.0039 0.4627; 0.0000 0.9912 0.3883; 0.5000 0.5088 0.3883; 0.0000 0.4834 0.3132; 0.5000 0.0166 0.3132; 0.0000 0.9419 0.2407; 0.5000 0.5581 0.2407"}}, "run_times": ["a crystal's r²SCAN+rVV10 relaxation in VASP, with steps from PET-MAD, 6 runs (12 atoms): 264 to 519 s each on 8 vCPUs (AMD EPYC).", "a search of the faces with the learned potential PET-MAD, 2 runs (48 atoms): 247 to 357 s each on 16 vCPUs (AMD EPYC, Intel Xeon).", "a film's r²SCAN+rVV10 relaxation in VASP, with steps from PET-MAD, 10 runs (48 atoms): 349 to 2,254 s each on 16 vCPUs (AMD EPYC, Intel Xeon).", "relaxations with the learned potential PET-MAD (48 atoms): 99 s on 8 vCPUs (AMD EPYC).", "a film's single points in VASP, in r²SCAN+rVV10, r²SCAN, PBEsol and the LDA, with Bader's charges by critic2 (48 atoms): 842 s on 16 vCPUs (AMD EPYC).", "a film's one-shot HSE06 single point in VASP, after one in r²SCAN+rVV10 (48 atoms): 539 s on 16 vCPUs (AMD EPYC).", "a film's HSE06 single point in VASP, after one in r²SCAN+rVV10 (48 atoms): 3,779 s on 32 vCPUs (AMD EPYC).", "a crystal's single points in VASP, in r²SCAN+rVV10, r²SCAN, PBEsol and the LDA, with Bader's charges by critic2, 2 runs (12 atoms): 157 to 262 s each on 8 vCPUs (AMD EPYC).", "a crystal's one-shot HSE06 single point in VASP, after one in r²SCAN+rVV10, 3 runs (12 atoms): 78 to 137 s each on 8 vCPUs (AMD EPYC, Intel Xeon).", "a crystal's HSE06 single point in VASP, after one in r²SCAN+rVV10 (12 atoms): 852 s on 16 vCPUs (AMD EPYC).", "a crystal's HSE06 single point in VASP, after one in r²SCAN+rVV10, 2 runs (12 atoms): 523 to 583 s each on 32 vCPUs (AMD EPYC, Intel Xeon).", "a crystal's r²SCAN+rVV10 relaxation in VASP, with steps from PET-MAD, 3 runs (12 to 24 atoms): 415 to 482 s each on 16 vCPUs (AMD EPYC).", "a crystal's single points in VASP, in r²SCAN+rVV10, r²SCAN, PBEsol and the LDA, with Bader's charges by critic2 (12 atoms): 176 s on 16 vCPUs (AMD EPYC)."]}